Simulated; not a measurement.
{"formula": "Ba2Au5Ge2", "space_group": "P4/mmm", "property": "Bader charges", "method": {"name": "r²SCAN, with Bader's analysis of the density", "program": "our DFT code", "known_error": "In our tests on over 100 crystals, our DFT code's and VASP's mean charges of an element differed by 0.01 e in the median, and by about 0.3 e at most, in perchlorates, where our DFT code's match a calculation with all the electrons."}, "notes": ["Sites are numbered by element in the order of the structure's list, and are given only where an element's atoms differ by 0.05 e or more.", "A Bader charge is not an oxidation state: in a salt it's usually smaller, and in an alloy it also counts how the atoms share the space.", "Our own script averages the atoms' charges, and gives any maximum of the density on a bond between two like atoms of a non-metal or metalloid to those atoms.", "Electrons between the atoms, as in an electride, count as an atom's unless the density has a maximum there.", "The values leave out spin–orbit coupling."], "values": {"mean_charges_e": {"Ba": 1.43, "Au": -0.72, "Ge": 0.37}, "charges_of_unlike_sites_e": {"Au1": -0.77, "Au2": -0.71}, "mean_basin_volumes_Å3": {"Ba": 27.9, "Au": 30.7, "Ge": 18.6}}, "structure": {"cell": {"a": 4.978, "c": 9.941}, "sites": [["Ba", "1a", 0, 0, 0], ["Ba", "1b", 0, 0, 0.5], ["Au", "1c", 0.5, 0.5, 0], ["Au", "4i", 0, 0.5, 0.2711], ["Ge", "2h", 0.5, 0.5, 0.2526]], "relaxed_in": "r²SCAN", "starting_structure": "a calculated one from the Alexandria database"}, "ground_state": {"method": "r²SCAN", "program": "our DFT code", "energy_above_hull_meV_per_atom": 105, "magnetic_order": "none"}, "run_times": {"this_property": ["Our DFT code, r²SCAN single point with Bader charges (9 atoms, 384 k-points): 34 s on 4 vCPUs (Intel Xeon)."]}}